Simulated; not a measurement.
{"formula": "Na2Ge2Se5", "space_group": "Pna2_1", "property": "electric field gradients and quadrupole couplings", "method": {"name": "r²SCAN+rVV10", "program": "dft", "known_error": "In our tests on 74 crystals, 83 quadrupole couplings of various elements lay typically 10% from the measured ones, and within 25% four times in five, though small ones can be far off."}, "notes": ["The gradients are for atoms at rest. Vzz is the tensor's principal value of largest size. A coupling is the size of eQVzz/h, for the isotope's tabulated quadrupole moment Q (Stone, IAEA, INDC(NDS)-0833, 2021). A site's number counts its element's sites in the structure's order.", "The remaining notes are on the crystal's structure and ground state.", "The gap in r²SCAN+rVV10 is typically 20 to 30% too narrow, by our tests."], "structure": {"cell": {"a": 13.852, "b": 6.146, "c": 11.132}, "sites": [["Na", "4a", 0.0351, -0.0008, 0], ["Na", "4a", 0.0645, 0.4969, 0.2505], ["Ge", "4a", 0.1548, 0.5434, 0.5492], ["Ge", "4a", 0.2075, 0.037, 0.3573], ["Se", "4a", -0.0046, 0.4993, 0.501], ["Se", "4a", 0.0614, 0.9996, 0.2645], ["Se", "4a", 0.1601, 0.3937, 0.7464], ["Se", "4a", 0.2132, 0.9076, 0.5607], ["Se", "4a", 0.2396, 0.9038, 0.8965]], "relaxed_in": "r²SCAN+rVV10", "starting_structure": "a measured one from the Crystallography Open Database"}, "values": {"sites": {"Na1": {"Vzz_1e21_V_per_m2": 0.89, "asymmetry": 0.54, "Vzz_axis": "at 84° to its shortest bond (to Se)", "isotope": "23Na", "quadrupole_coupling_size_MHz": 2.24, "highest_NQR_line_MHz": 1.17}, "Na2": {"Vzz_1e21_V_per_m2": 0.8, "asymmetry": 0.73, "Vzz_axis": "at 77° to its shortest bond (to Se)", "isotope": "23Na", "quadrupole_coupling_size_MHz": 2.01, "highest_NQR_line_MHz": 1.09}, "Ge1": {"Vzz_1e21_V_per_m2": -6.29, "asymmetry": 0.27, "isotope": "73Ge", "quadrupole_coupling_size_MHz": 29.8, "highest_NQR_line_MHz": 4.94}, "Ge2": {"Vzz_1e21_V_per_m2": -6.51, "asymmetry": 0.46, "isotope": "73Ge", "quadrupole_coupling_size_MHz": 30.8, "highest_NQR_line_MHz": 5.05}, "Se1": {"Vzz_1e21_V_per_m2": 40.9, "asymmetry": 0.14}, "Se2": {"Vzz_1e21_V_per_m2": 41.3, "asymmetry": 0.08}, "Se3": {"Vzz_1e21_V_per_m2": -39.7, "asymmetry": 0.59}, "Se4": {"Vzz_1e21_V_per_m2": -36.9, "asymmetry": 0.5}, "Se5": {"Vzz_1e21_V_per_m2": -34.1, "asymmetry": 0.56}}}, "ground_state": {"method": "r²SCAN+rVV10", "program": "dft", "energy_above_hull_meV_per_atom": 0, "magnetic_order": "none"}, "run_times": {"this_property": ["r²SCAN+rVV10 single point with electric field gradients (36 atoms, 54 k-points): 72 s on 16 vCPUs (Intel Xeon)."]}}